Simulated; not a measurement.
{"formula": "Ba2La2NiW2O12", "space_group": "R-3m", "property": "orbital make-up of the electronic states", "method": {"name": "r²SCAN+U (U = 2.4 eV on Ni and 3 eV on W), with Löwdin's projections of the states", "program": "our DFT code", "known_error": "In our tests on eleven compounds of Cr to Ni, VASP's U, which acts on other orbitals than our DFT code's, gave the d states 1 to 9 points more of the valence edge, in one made the lowest empty state another band's, and moved the d states' centre up by up to 0.4 eV and the anion's p down by up to 0.6 in the five where those were compared, while another choice of orbitals often changes a share by 10 to 60% of itself."}, "notes": ["Our DFT code projects the states on free atoms' orbitals, made orthogonal by Löwdin's method, and our own script averages over energy, so counts and shares are approximate.", "A shell's centre is the mean energy of the middle 80% of its filled states, over all its element's atoms, and its marks are the means around their 10% and 90% points. Its count includes its share of the bonds, so a formally empty shell has one too.", "What a shell has below the lowest energy that is counted, as in the 2s bands of N, O and F, is left out, so its count can be short.", "Energies are from the valence-band top, and states are counted down to −12 eV, or −17 for Ba 5p. A shell may have gaps between its marks, so its centre is a mean and needn't be a level. Weight in a distant band can pull a mark far out, and the centre too.", "The U lowers the filled states of the shell that it acts on and raises the empty ones, so these figures depend on its size.", "The shares of the highest filled and the lowest empty state are means over any states that are degenerate with them. Those within 0.3 eV can differ, since a flatter band nearby can outweigh that state.", "The rest of the states lies in shells that aren't named, such as most elements' outer s, or in no orbital, as between the atoms. Most metals' empty p shells aren't projected on, so their neighbours' counts and shares take in part of that weight.", "The empty d shell of Ba is projected on for the shares, and not for the counts.", "The d shells of Ba and La are wide enough to take in part of the neighbours' states, so their weight in the filled states can be too high.", "The f shell of La is empty in the free atom, so its count is mixed in from other states, and its weight in the filled states depends much on the projection.", "r²SCAN puts the empty f levels of La too low, so their share of the lowest empty states can be too high.", "These states are calculated without spin–orbit coupling, which would split Ba 5p and W 5d.", "The remaining notes are on the crystal's structure and ground state.", "In our tests on oxides of divalent Mn or Ni, the gap in r²SCAN with a U was mostly too narrow, by up to 1.8 eV.", "r²SCAN+U can choose the wrong magnetic order, or give one to a crystal that really has none."], "caution": "The crystal's structure or ground state is in some doubt; see the notes after the results.", "structure": {"cell": {"a": 5.651, "c": 27.442}, "sites": [["Ba", "6c", 0, 0, 0.1329], ["La", "6c", 0, 0, 0.2939], ["Ni", "3a", 0, 0, 0], ["W", "6c", 0, 0, 0.4188], ["O", "18h", 0.1554, 0.8446, 0.6282], ["O", "18h", 0.1677, 0.8323, 0.2157]], "relaxed_in": "r²SCAN+U (U = 2.4 eV on Ni and 3 eV on W)", "starting_structure": "a calculated one from the Materials Project"}, "values": {"filled_shells": {"Ba 5p": {"electrons_per_atom": 5.9, "centre_eV": -11.18, "lower_mark_eV": -11.5, "upper_mark_eV": -9.8}, "La 5d": {"electrons_per_atom": 1.1, "centre_eV": -3.08, "lower_mark_eV": -5.2, "upper_mark_eV": -1.1}, "La 4f": {"electrons_per_atom": 0.2, "centre_eV": -1.98, "lower_mark_eV": -4.5, "upper_mark_eV": -0.8}, "Ni 3d": {"electrons_per_atom": 8.2, "centre_eV": -2.35, "lower_mark_eV": -5.1, "upper_mark_eV": -0.5}, "W 5d": {"electrons_per_atom": 3.0, "centre_eV": -4.69, "lower_mark_eV": -5.5, "upper_mark_eV": -3.4}, "O 2p": {"electrons_per_atom": 5.0, "centre_eV": -2.7, "lower_mark_eV": -5.1, "upper_mark_eV": -0.9}}, "shares_within_0.3_eV_of_the_valence_band_top_percent": {"O 2p": 71, "Ni 3d": 23, "W 5d": 2, "Ba 5d": 1, "the rest": 4}, "shares_within_0.3_eV_of_the_conduction_band_bottom_percent": {"W 5d": 55, "O 2p": 20, "La 5d": 7, "La 4f": 7, "Ba 5d": 4, "Ni 3d": 2, "the rest": 5}, "shares_of_the_highest_filled_state_percent": {"O 2p": 75, "Ni 3d": 21, "W 5d": 1, "the rest": 3}, "shares_of_the_lowest_empty_state_percent": {"W 5d": 57, "O 2p": 16, "La 5d": 9, "La 4f": 6, "Ni 3d": 4, "Ba 5d": 4, "the rest": 5}, "other_spins_edge_below_the_valence_band_top_eV": 0.4, "other_spins_edge_above_the_conduction_band_bottom_eV": 0.01, "top_and_bottom_have_opposite_spins": true}, "ground_state": {"method": "r²SCAN+U", "program": "our DFT code", "energy_above_hull_meV_per_atom": 20, "magnetic_order": "ferromagnetic", "kind_of_order_is_decided_in_this_method": false}, "notes_on_the_results": {"notes": ["The highest energy at which Ba 5p holds most of the states is −10.82 eV, and the next band begins 4.70 eV above that.", "The remaining notes are on the crystal's structure and ground state.", "The magnetic order is undecided, since the lowest states are too close to rank with confidence."]}, "run_times": {"this_property": ["Our DFT code, r²SCAN+U single point with density of states, 2 runs (19 atoms, 5×5×5 k-mesh, 12×12×12 k-mesh for the density of states, spin-polarised): 50 to 70 s each on 16 vCPUs (AMD EPYC).", "Of these, the runs added for the analysis of the shells (methods run: r²SCAN+U) used 13 vCPU-minutes.", "Of these, the runs added for the analysis of the band edges (methods run: r²SCAN+U) used 19 vCPU-minutes.", "A calculation may also rest on runs that weren't added for it."]}}